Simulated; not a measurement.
{"formula": "Ac2C2I", "space_group": "C2/c", "property": "Bader charges", "method": {"name": "r²SCAN+rVV10, with Bader's analysis of the density", "program": "our DFT code", "known_error": "In our tests on over 100 crystals, our DFT code's and VASP's mean charges of an element differed by 0.01 e in the median, and by about 0.3 e at most, in perchlorates, where our DFT code's match a calculation with all the electrons."}, "notes": ["A Bader charge is not an oxidation state: in a salt it's usually smaller, and in an alloy it also counts how the atoms share the space.", "Our own script averages the atoms' charges, and gives any maximum of the density on a bond between two like atoms of a non-metal or metalloid to those atoms.", "Electrons between the atoms, as in an electride, count as an atom's unless the density has a maximum there.", "The values leave out spin–orbit coupling."], "values": {"mean_charges_e": {"Ac": 1.72, "C": -1.3, "I": -0.84}, "mean_basin_volumes_Å3": {"Ac": 26.8, "C": 16.4, "I": 43.7}}, "structure": {"cell": {"a": 16.557, "b": 4.471, "c": 7.126, "beta": 99.49}, "sites": [["Ac", "8f", 0.1575, 0.1981, 0.1536], ["C", "8f", 0.2266, 0.3631, 0.5261], ["I", "4e", 0, 0.7032, 0.25]], "relaxed_in": "r²SCAN+rVV10", "starting_structure": "a calculated one from the Open Quantum Materials Database"}, "ground_state": {"method": "r²SCAN+rVV10", "program": "our DFT code", "energy_above_hull_meV_per_atom": 0, "magnetic_order": "none"}, "run_times": {"this_property": ["Our DFT code, r²SCAN+rVV10 single point with Bader charges (10 atoms, 360 k-points): 20 s on 16 vCPUs (Intel Xeon)."]}}